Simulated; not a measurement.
{"formula": "La4CoSnBi", "space_group": "Cmcm", "property": "surface energy and work function", "of": {"face": "(1 1 0)", "terminations": ["half a plane of Co, with Sn at 0.93 Å beneath it as cut", "half a plane of Co, with Bi at 0.93 Å beneath it as cut"]}, "method": {"name": "r²SCAN on a slab", "program": "dft", "known_error": "In our r²SCAN tests, work functions were 0.2 eV too low on average and up to 0.7 (37 faces of 16 crystals), and five elements' mean surface energies within 21% of measurement; compounds' are untested."}, "notes": ["The slab has no spin, so any moment that Co would take up at the face is left out.", "The surface stress is rough: in our test on one face of a metal, it went from 0.8 to 1.9 N/m with the mesh and the thickness.", "The cut leaves half of one plane on each side, and a face that ends in a whole plane can have very different values.", "The cut breaks 8.8 La–La (3.54 to 4.00 Å), 5.9 La–Bi (3.57 to 3.59 Å), 5.9 La–Sn (3.55 to 3.58 Å) and 4.4 La–Co (2.51 to 3.13 Å) bonds per nm², for the two new faces together.", "The slab's two sides differ, so its energy and stress are their means, and any pair of numbers is in the order of the terminations.", "The slab is bare and stoichiometric. A learned potential (PET-OMat) chose its cut and starting positions, from which r²SCAN relaxed it, with its middle held. A reconstruction may have been missed, and no other thickness was tried.", "The values leave out spin–orbit coupling.", "The remaining notes are on the crystal's structure and ground state.", "r²SCAN puts the magnetic metals Cr, Fe and Co too low in energy beside many of their compounds, so one that has been made can seem unstable, most of all where that element is among its competing phases."], "structure": {"cell": {"a": 7.086, "b": 17.838, "c": 7.092}, "sites": [["La", "4c", 0, 0.0753, 0.25], ["La", "4c", 0, 0.4197, 0.25], ["La", "8d", 0.25, 0.25, 0], ["Co", "4c", 0, 0.2508, 0.25], ["Sn", "4c", 0, 0.8906, 0.25], ["Bi", "4c", 0, 0.6075, 0.25]], "relaxed_in": "r²SCAN", "starting_structure": "a calculated one from the Alexandria database", "slab": {"atoms": 56, "thickness_A": 13.2, "surface_cell": {"a": 9.6, "b": 14.18, "gamma": 90.0}}}, "values": {"mean_surface_energy_J_per_m2": 0.78, "work_function_eV": [3.37, 3.21], "mean_tensile_surface_stress_averaged_over_directions_N_per_m": 0.5, "outer_atoms_move_out_from_slab_middle_A": [{"Co": -0.2}, {"Co": -0.17}]}, "ground_state": {"method": "r²SCAN", "program": "dft", "energy_above_hull_meV_per_atom": 14, "magnetic_order": "none"}, "notes_on_the_results": {"notes": ["Relaxing forms new La–Co bonds of 2.24 Å in place of severed ones.", "Another cut of this face gives 0.79 J/m², as the mean of its two sides."]}, "run_times": {"this_property": ["The learned potential PET-OMat, first guess at the structure, which DFT may not use (14 atoms): 11 s on 4 vCPUs (AMD EPYC).", "The learned potential PET-OMat, screening and relaxations of candidate slabs, 4 runs: from 39 s (at most 112 atoms, 1 face) to 3.0 min (at most 112 atoms, 13 faces) on 16 vCPUs (Intel Xeon), summing to 5.9 min.", "r²SCAN relaxation in a fixed cell, 5 runs (cell with vacuum): from 95 s (28 atoms, 36 k-points, 5 steps) to 11 min (56 atoms, 12 k-points, 8 steps) on 16 vCPUs (Intel Xeon), summing to 27 min.", "r²SCAN single point, 9 runs: from 76 s (28 atoms, 64 k-points, cell with vacuum) to 6.6 min (56 atoms, 24 k-points, cell with vacuum) on 16 vCPUs (Intel Xeon), summing to 23 min.", "Together these used 15 vCPU-hours.", "These runs were for 5 cuts of its faces together."]}}